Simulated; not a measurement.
{"formula": "Zr3Ta", "space_group": "Cmcm", "property": "Bader charges", "method": {"name": "r²SCAN, with Bader's analysis of the density", "program": "our DFT code", "known_error": "In our tests on over 100 crystals, our DFT code's and VASP's mean charges of an element differed by 0.01 e in the median, and by about 0.3 e at most, in perchlorates, where our DFT code's match a calculation with all the electrons."}, "notes": ["Sites are numbered by element in the order of the structure's list, and are given only where an element's atoms differ by 0.05 e or more.", "A Bader charge is not an oxidation state: in a salt it's usually smaller, and in an alloy it also counts how the atoms share the space.", "Our own script averages the atoms' charges, and gives any maximum of the density on a bond between two like atoms of a non-metal or metalloid to those atoms.", "Electrons between the atoms, as in an electride, count as an atom's unless the density has a maximum there.", "The values leave out spin–orbit coupling."], "values": {"mean_charges_e": {"Zr": 0.55, "Ta": -1.65}, "charges_of_unlike_sites_e": {"Zr1": 0.44, "Zr2": 0.6}, "mean_basin_volumes_Å3": {"Zr": 19.3, "Ta": 29.5}}, "structure": {"cell": {"a": 7.288, "b": 10.162, "c": 4.723}, "sites": [["Zr", "4c", 0, 0.155, 0.25], ["Zr", "8g", 0.2403, 0.3932, 0.25], ["Ta", "4c", 0, 0.6519, 0.25]], "relaxed_in": "r²SCAN", "starting_structure": "a calculated one from the Alexandria database"}, "ground_state": {"method": "r²SCAN", "program": "our DFT code", "energy_above_hull_meV_per_atom": 126, "magnetic_order": "none"}, "run_times": {"this_property": ["Our DFT code, r²SCAN single point with Bader charges (8 atoms, 576 k-points): 78 s on 4 vCPUs (Intel Xeon)."]}}